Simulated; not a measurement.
{"reaction": "Sr(hfac)2 → Sr(hfac) + hfac", "what": "Loss of hfac from bis(hexafluoroacetylacetonato)strontium as a radical, in the gas", "ligands": {"hfac": "hexafluoroacetylacetonato"}, "about": "Each species is calculated as one uncharged molecule in vacuum, in its lowest form found, whatever its form in a real solid, liquid or vapour. Molecules are chosen to fill series, and some have never been made.", "series": ["Loss of hfac from M(hfac)2 as a radical, in the gas", "Loss of X from SrX2 as a radical, in the gas"], "method": {"program": "The DFT code, in Gaussian basis sets, with all electrons and scalar relativity (X2C).", "structures": "Shapes, conformers and spins were searched with the learned potential OrbMol-v2. The lowest few of each spin were then relaxed in PBE0-D3(BJ), which also gave the harmonic vibrations. That used x2c-TZVPPall on C and H, and the energies' basis on other atoms.", "energies": "Single points on those structures, each with a search for lower electronic states, in x2c-TZVPPall (quadruple zeta from K on) with added diffuse functions, and with no counterpoise correction. Open shells are unrestricted, and so is a singlet where that lowers it. Each species has the spin that is lowest in ωB97M-V, which is the main method. ωB97M(2) is a double hybrid.", "thermal_terms": "An ideal gas at 1 bar, of rigid rotors with PBE0-D3(BJ)'s unscaled harmonic vibrations. The entropy of modes under about 100 cm⁻¹ is damped by Grimme's formula. Only one conformer counts, so entropies and free energies of floppy molecules are rough. All the methods share these terms, and the spin–orbit shift.", "charges_and_bond_orders": "Intrinsic charges and spin populations come from the DFT code's own form of intrinsic atomic orbitals, and bond orders are Wiberg–Mayer indices in similar orbitals.", "spin_orbit_coupling": "Its shift is that of self-consistent two-component PBE0, in a triple-zeta basis with spin–orbit core potentials on heavy atoms. A light degenerate radical has its first-order lowering instead, and a free F, Cl or Br atom has its hydride's shift plus that lowering (an atom's from the DFT code's built-in PBE atom)."}, "check_against_measurements": "This reaction counts as unchecked, as the check had too few cases like it. On 36 measured main-group bond enthalpies (nearly all to H, halogens or alkyls, and none of them to Ga or In), ωB97M-V is off by a mean of 10 kJ/mol (3.1%), and passes the marks that were set beforehand.", "check_of_the_search": "Of 139 random reactions that were searched again, with 2.5 times the effort and other random starts, 0 of 263 species and 2 of 32 saddles came out over 4 kJ/mol lower. The largest fall in a barrier was 41 kJ/mol (13%). The reaction enthalpies moved by a mean of 0.1 kJ/mol (0.04%). That leaves out 1 whose repeat hadn't ended.", "products_less_reactants": {"enthalpy_at_298_K_kJ_per_mol": {"ωB97M-V": 522.8, "PBE0-D3(BJ)": 505.2, "r²SCAN-D4": 499.6, "ωB97M(2)": 530.8}, "agreement": "The 4 values agree on its sign. They span 31 kJ/mol, or 6% of ωB97M-V's.", "its_parts_kJ_per_mol": {"ωB97M-V electronic energy": 537.7, "spin–orbit shift": -0.1, "PBE0-D3(BJ) zero-point energy": -12.8, "heating to 298 K": -2.0}, "PBE0-D3(BJ)_entropy_at_298_K_J_per_mol_K": 203, "ωB97M-V_Gibbs_energy_at_1_bar_kJ_per_mol": {"298 K": 462, "500 K": 417, "700 K": 371}, "D3(BJ)_dispersion's_part_of_PBE0's_value_kJ_per_mol": 8.0}, "the_broken_bond_in_PBE0-D3(BJ)": {"ligand": "hfac", "binds": "by 2 of its 2 possible donor atoms", "distances_Å": {"Sr–O": [2.392, 2.394]}, "sum_of_those_bonds'_orders": 0.26, "ligand's_intrinsic_charge_e": -0.93, "ligand's_Bader_charge_e": -0.87, "electronic_energy_to_part_the_unrelaxed_fragments_kJ_per_mol": 563, "their_relaxation_afterwards_kJ_per_mol": {"the rest": -16, "the ligand": -28}}, "ceilings_on_the_rate": {"method": "A rough ceiling, as no path was searched: the equilibrium constant, times the rate at which the two products would rejoin if every collision of hard spheres 5 Å across did so, and at most kT/h. A barrier to rejoining, a change of spin or the need to line up makes the real rate lower, perhaps by powers of ten. It's the forward rate alone, in the high-pressure limit, so a small molecule at a reactor's pressure can be far slower, and a surface far faster. The rates aren't checked against measurements, and an error of 10 kJ/mol changes one 8-fold at 300 °C. The methods share their entropies, whose error can be tenfold too, and isn't in the spread.", "200 °C": {"log10_of_the_rate_per_s": {"ωB97M-V": -37.2, "PBE0-D3(BJ)": -35.2, "r²SCAN-D4": -34.6, "ωB97M(2)": -38.1}, "spread_across_methods_in_powers_of_ten": 3.4, "in_ωB97M-V": {"set_by": "the products' parting", "ΔH_kJ_per_mol": 521, "log10_of_the_prefactor_of_exp(−ΔH/RT)_per_s": 20.4}}, "300 °C": {"log10_of_the_rate_per_s": {"ωB97M-V": -27.0, "PBE0-D3(BJ)": -25.4, "r²SCAN-D4": -24.9, "ωB97M(2)": -27.7}, "spread_across_methods_in_powers_of_ten": 2.8, "in_ωB97M-V": {"set_by": "the products' parting", "ΔH_kJ_per_mol": 521, "log10_of_the_prefactor_of_exp(−ΔH/RT)_per_s": 20.4}}, "400 °C": {"log10_of_the_rate_per_s": {"ωB97M-V": -19.8, "PBE0-D3(BJ)": -18.5, "r²SCAN-D4": -18.0, "ωB97M(2)": -20.4}, "spread_across_methods_in_powers_of_ten": 2.4, "in_ωB97M-V": {"set_by": "the products' parting", "ΔH_kJ_per_mol": 520, "log10_of_the_prefactor_of_exp(−ΔH/RT)_per_s": 20.5}}}, "species": [{"species": "Sr(hfac)2", "name": "bis(hexafluoroacetylacetonato)strontium", "formula": "C10H2F12O4Sr", "spin": "singlet", "starts_relaxed": {"by the learned potential": 32, "by DFT, until clearly higher": 4}, "in_PBE0-D3(BJ)": {"bonds_to_the_centre": [{"ligand": "hfac", "count": 2, "binds": "by 2 of its 2 possible donor atoms", "distances_Å": {"Sr–O": [2.392, 2.394]}, "sum_of_those_bonds'_orders": 0.26, "ligand's_intrinsic_charge_e": -0.93}], "angles_degrees": {"O–Sr–O": [73, 130, 131]}, "centre's_charge_e": {"intrinsic": 1.85, "Bader": 1.73}, "dipole_moment_D": 0.04, "highest_filled_level_eV": -7.92, "orbital_gap_eV": 5.02, "zero_point_energy_kJ_per_mol": 349.3, "entropy_at_298_K_J_per_mol_K": 742, "strongest_harmonic_infrared_bands_[cm⁻¹,km/mol]": [[1193, 929], [1238, 1033], [1280, 883], [1550, 845], [1707, 1120]], "atoms_Å": "Sr 0.000 0.000 0.000; F 1.228 -4.614 3.260; C 0.577 -4.140 2.197; F -0.721 -4.401 2.362; F 1.001 -4.812 1.125; C 0.783 -2.628 1.982; O 0.180 -2.172 0.989; C 1.594 -1.941 2.887; C 1.842 -0.572 2.780; C 2.752 0.086 3.835; F 3.205 -0.774 4.747; F 3.807 0.644 3.239; F 2.083 1.047 4.475; O 1.413 0.223 1.918; H 2.045 -2.487 3.698; F -4.000 3.148 -2.740; C -3.652 2.520 -1.617; F -3.656 3.416 -0.629; F -4.588 1.607 -1.351; C -2.270 1.842 -1.703; O -1.929 1.254 -0.656; C -1.560 1.949 -2.900; C -0.302 1.371 -3.078; C 0.392 1.550 -4.442; F 1.565 2.163 -4.277; F 0.624 0.357 -4.993; F -0.326 2.267 -5.307; O 0.362 0.704 -2.258; H -1.998 2.498 -3.716"}}, {"species": "Sr(hfac)", "name": "(hexafluoroacetylacetonato)strontium", "formula": "C5HF6O2Sr", "spin": "doublet", "⟨S²⟩_in_ωB97M-V": 0.778, "starts_relaxed": {"by the learned potential": 24, "by DFT, until clearly higher": 2}, "in_PBE0-D3(BJ)": {"bonds_to_the_centre": [{"ligand": "hfac", "count": 1, "binds": "by 2 of its 2 possible donor atoms", "distances_Å": {"Sr–O": [2.159, 2.159]}, "sum_of_those_bonds'_orders": 0.6, "ligand's_intrinsic_charge_e": -1.9}], "angles_degrees": {"O–Sr–O": [85]}, "centre's_charge_e": {"intrinsic": 1.9, "Bader": 1.61}, "centre's_intrinsic_spin_population": 0.0, "dipole_moment_D": 12.73, "highest_filled_level_eV": -4.02, "orbital_gap_eV": 1.65, "zero_point_energy_kJ_per_mol": 169.5, "entropy_at_298_K_J_per_mol_K": 483, "strongest_harmonic_infrared_bands_[cm⁻¹,km/mol]": [[1117, 548], [1179, 470], [1206, 511], [1265, 562], [1504, 198]], "atoms_Å": "Sr 0.000 0.000 0.000; F 0.227 -3.302 3.557; C 1.283 -2.463 3.503; F 2.363 -3.172 3.856; F 1.076 -1.553 4.479; C 1.409 -1.815 2.158; O 0.342 -1.118 1.815; C 2.563 -1.976 1.403; C 2.803 -1.433 0.146; C 4.099 -1.692 -0.559; F 3.907 -2.294 -1.752; F 4.757 -0.545 -0.832; F 4.940 -2.466 0.137; O 1.978 -0.670 -0.546; H 3.348 -2.581 1.831"}}, {"species": "hfac", "name": "the neutral radical of the hexafluoroacetylacetonato ligand", "formula": "C5HF6O2", "smiles": "[O]C(=CC(=O)C(F)(F)F)C(F)(F)F", "spin": "doublet", "⟨S²⟩_in_ωB97M-V": 0.775}], "run_times": ["search over shapes, conformers and spins, with the learned potential OrbMol-v2, 3 runs (14 to 29 atoms): 67 to 220 s each on 4 vCPUs (AMD EPYC).", "PBE0-D3(BJ) relaxations and vibrations, in the DFT code (29 atoms): 3,847 s on 16 vCPUs (AMD EPYC).", "single points in four functionals, with PBE0's charges and bond orders, in the DFT code (29 atoms): 444 s on 16 vCPUs (AMD EPYC).", "PBE0-D3(BJ) relaxations and vibrations, in the DFT code, 2 runs (14 to 15 atoms): 222 to 1,136 s each on 8 vCPUs (AMD EPYC).", "single points in four functionals, with PBE0's charges and bond orders, in the DFT code, 2 runs (14 to 15 atoms): 73 to 348 s each on 8 vCPUs (AMD EPYC).", "PBE0 single points without and with spin–orbit coupling, in the DFT code (29 atoms): 51 s on 16 vCPUs (AMD EPYC).", "PBE0 single points without and with spin–orbit coupling, in the DFT code, 2 runs (14 to 15 atoms): 154 to 446 s each on 8 vCPUs (AMD EPYC).", "PBE0-D3(BJ) single points of the two unrelaxed fragments, in the DFT code (15 atoms): 45 s on 16 vCPUs (AMD EPYC)."]}